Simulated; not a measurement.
{"film": "IrAl", "face": "IrAl(110)", "precursor": "IrF6", "co_reactants": ["Al(C2H5)3"], "about": "A calculated cycle of thermal atomic layer deposition (ALD), in growth on one face of the film itself, so it says nothing of nucleation on another material. Its values are calculated, and use a measurement only where they say so. The precursor and the process may never have been tried, and volatility wasn't calculated. * marks an adsorbed species, (g) a gas and (s) a solid. Formulas show which atoms are joined, and no multiple bonds.", "caveat": "In rev-vdW-DF2's tests of this slab with Cl, CO and an adatom, a finer k-mesh than the energies' moved an energy of adsorption by up to 0.04 eV (2.2%), a wider cell (where the site was the same) by 0.02 eV (1.0%), and more held layers by 0.08 eV (4.1%), where the percentages are of those energies' mean size.", "series": ["Thermal ALD on IrAl(110) with Al(C2H5)3, in which the metal's precursor changes", "Thermal ALD on IrAl(110) from IrF6, in which the co-reactant changes", "Thermal ALD from IrF6 and Al(C2H5)3, in which the film or its face changes"], "conditions": "IrF6 at 10 Pa for 2 s, then Al(C2H5)3 at 100 Pa for 10 s, each followed by 5 s in vacuum. Single Al(C2H5)3 units are in equilibrium with larger molecules, which are taken to land as such units with no barrier.", "method": {"slab": "The slab was cut from the crystal at rev-vdW-DF2's lattice (a = 3.006 Å), and is 6.5 Å thick, with its lowest 50% of atoms held and Al and Ir outermost. In rev-vdW-DF2 it had the lowest surface energy, by only 1 to 3%, of 8 endings of 5 low-index faces that aren't polar, each in its smallest cell, at chemical potentials midway between those of the film's equilibria with its two neighbouring solids.", "dft": "Plane-wave PAW DFT in our DFT code. Each adsorbed fragment and each step was calculated alone on a slab about 11 to 14 Å wide. Learned potentials proposed poses and paths, and rev-vdW-DF2 gave the structures and the adsorbates' harmonic vibrations. r²SCAN+rVV10, optB88-vdW and RPBE are single points on those. optB88-vdW is close kin to rev-vdW-DF2, so their agreement shows little. RPBE has no dispersion, and can leave a molecule unbound on those structures, which acts as a false barrier to its landing, so its kinetics means little for bulky precursors.", "network": "The steps were listed by rule: the loss of each ligand, the scissions of small fragments, chosen transfers of H and of ligands, and the ways to volatile products. A step outside that list may be faster. A metal complex or silane that any of our cycles doses is taken only in the pose in which it lands, even where a step makes it on the face. Some have a form that is lower by 0.2 to about 2 eV, so such a step can be far too slow. No step here joins C* to C2*, which can matter. The co-reactant by itself runs on all this cycle's steps, which depend on the precursor's ligands, so its own deposit, and whether growth counts as self-limited, can differ greatly between cycles on one face.", "rates": "Harmonic transition-state theory, on the adsorbates' own modes less a saddle's lowest, with those under 50 cm⁻¹ raised to that, and ideal gases with their full entropy. There's no tunnelling, and equivalent paths count once. Diffusion and a molecule's landing in its adsorbed state are assumed to have no barrier. An atom joins or leaves a solid, with no barrier, as a bare adatom. On a flat face a lone one usually lies well above the solid, so the last ligand may leave more easily at a real step or island. A metal atom can also do so with one of the face's O, as at a kink, and in a further run with one halogen. Either can give etching, which may or may not be real. Where DFT's layers of a compound film's own elements, or of Al or Zn, gather into islands, atoms also pass straight between those and the solids, which can speed etching as well as growth, though a step's values are a lone adatom's. Other atoms first have to leave theirs.", "simulation": "Our own mean-field rate equations, with 15 sites a nm² and nothing fitted to measurements, ran from the clean face for up to 100 cycles. Residues can go on building up for thousands, so even a growth that isn't marked as still changing may later fall, or stop. By-products never return, one with a metal, Si or B but no C or H leaves no faster than its vapour pressure in that functional allows (where it isn't also a reactant, and the calculated solids and 100 Pa of O2 can make it up; RPBE's is often many powers of ten above the others', and can give false etching), and the face keeps its structure. In a cycle, residues stay on top and block the face, and a solid that their chemical potentials favour is only noted. The precursor was also run by itself, on the steps that all its cycles on this face share, and once more with its metal's carbides, nitrides, oxides and phosphides free to grow and one atomic layer of the film within reach. Any carbon of its own can also become graphite, with no barrier, in a third such run, and in no other. In those three its own O, and its N except on a nitride, are crowded as its other fragments are. No other solid has a surface of its own, so the model can miss the growth of an oxide that ends a real window. The cycles ended sooner only where they repeated exactly, or were very slow to integrate. Any others are marked as still changing if their deposit varied by over 5% plus 0.005 atoms a nm² in the last 30, unless they swing. A swing's mean can depend on the time steps. The metal and each calculated compound of the film's two elements can grow, with no barrier to nucleation or to mixing, though a bare metal atom reaches a compound only through its pure solid, and one atomic layer of the earlier film can react in each cycle, or in the whole of a reactant's run by itself. Many windows rest on that depth. Bare foreign adatoms that are under 1e-20 a site name no solid, unless the face also holds islands of them, or bare carbon chains.", "crowding": "A fragment's binding weakens as in DFT's layers of it, or of one with the same two or more atoms other than H, and steeply beyond the densest, which a small cell can make too sharp for a large ligand. Any other, and NH3, is raised by the layer's spreading pressure times its van der Waals footprint, and if it's volatile by at most its binding. Any attraction in DFT's layers is left out, unless single atoms gather into islands. A gas with a calculated vapour pressure counts as volatile above 1e-4 Pa, a sharp switch that can itself start or stop the growth. Only this cycle's own layers lend their curves, so another cycle on this face may crowd the same fragment differently. A molecule that may lie on top of the layer takes almost no room, so one that evaporates slowly can pile up past a layer. A metal complex's saddle is raised as its reactants are, and any other by the mean of its two sides. There are no hydrogen bonds between unlike species, so NH3 and H2O are hindered too much. In 5678 of our rev-vdW-DF2 calculations of a fragment or a saddle in a layer of another, made after this rule was chosen, the mean rise was 0.52 eV, and 0.80 eV by this rule, whose mean error was 0.50 eV (77% of the rises' mean size). 40% of those layers were of O, CO, Cl or F, and 75% on pure metals. A full layer can jam, since a step's products need their whole size in it, which can give a false lack of growth. Growth can be very sensitive to those sizes: making one residue 7% smaller cut one cycle's a hundredfold, and giving fragments that differ only in H their own sizes, in place of one, moved some onsets by over 200 K, in several functionals alike. The model also assumes that H crowds only H, that bare metal atoms crowd only each other, that a co-reactant's own O, N, halogen, Si, B, Al or Zn species crowd only each other (but for O beside a halide or oxide precursor), and that all the rest crowd each other. In DFT's layers those groups do crowd each other. The assumption stands in for a real layer's defects and for reactions on top of it, so the groups' amounts can add up to more than a real face holds. One further run has a single group."}, "checks_against_measurements": ["This model missed our pass mark against published processes (70% of each outcome right, and temperatures within 50 K, better than guessing their median and 75% in order). So did an earlier version, whose cases guided its changes. It ran at its own doses, on flat faces, and is fitted to no case, but wasn't built blind to any. Growth counted, self-limited or not, at any temperature that the paper tried, unless one foreign solid stayed favoured. The figures are rev-vdW-DF2's. Its new cases are too few for a pass. Of 6 processes that grew the metal, it grew it in 3, but all of those are just old cases with one more dose. In 6 that grew an oxide or a nitride, it grew no metal, but nothing else either. For 7 precursors, its temperatures of decomposition were a mean 219 K from the published ones (42% of the absolute temperature; +162 K with its sign), or 120 K (23%; +40 K) if their carbon can become graphite, against 85 K for guessing their median. Many of the published ones are only upper bounds, and one is disputed. On the old cases, which are no test of the changes, it grew the metal in 19 of the 24 that did (RPBE in 4, and rev-vdW-DF2 in 2 if every adsorbate crowds every other), and wrongly in 3 of the 11 that didn't. It was off by 78 K (16%; +58 K) in 18 lowest reported temperatures of growth, against 47 K for guessing, and by 267 K (50%; +255 K) in 8 of decomposition, or 126 K (24%; +37 K) with graphite, against 86 K. Temperatures outside 50 to 650 °C count as those ends, and without graphite 9 of the 15 precursors didn't decompose below 650 °C. Most of the processes that grew the metal burn the ligands of Ru, Rh or Ir, and none confirms the model's growth from a chloride, or of a silicide or an aluminide.", "Against the tabulated enthalpies of 26 whole reactions of 12 precursors (halides, carbonyls and RuO₄), for each molecule of precursor, the mean absolute error was 1.57 eV (47% of the mean size) in rev-vdW-DF2, 1.59 (47%) in r²SCAN+rVV10, 1.94 (57%) in optB88-vdW and 1.76 (52%) in RPBE. Every one was too far uphill in every method, so the methods' spread doesn't show this error. VASP repeated three of them in all but RPBE, and was a further 0.05 to 0.36 eV uphill (2% to 13% of the error). In rev-vdW-DF2, 93 differences between them of over 0.3 eV (5.1 on average) were 15% off, and 95% had the right sign. So rev-vdW-DF2 missed our pass mark (0.5 eV and 15%). For 3 that burn two precursors' ligands, the mean absolute error was 5.53 eV (8.9% of the mean size) in rev-vdW-DF2, 4.46 (7.1%) in r²SCAN+rVV10, 5.67 (9.1%) in optB88-vdW and 4.88 (7.8%) in RPBE. So rev-vdW-DF2 missed our pass mark (the same).", "Against 15 barriers of small molecules on Ru, Rh, Ir and NiAl, derived from measurements (three are those of functionals that match molecular beams, one of them RPBE), the mean absolute error was 0.41 eV (46% of the mean size) in rev-vdW-DF2, 0.50 (55%) in r²SCAN+rVV10, 0.35 (39%) in optB88-vdW and 0.16 (18%) in RPBE. On average rev-vdW-DF2 put the 7 from the gas 0.56 eV (77%) too low, the 5 splittings on the surface 0.29 eV (31%) too low and the 3 recombinations 0.28 eV (22%) too high. In rev-vdW-DF2, 29 differences between them of over 0.2 eV (0.87 on average) were 58% off, and 86% had the right sign. So rev-vdW-DF2 missed our pass mark (0.2 eV and 25%, with differences under 50% off and 85% right in sign). RPBE met it. Trends between faces are barely tested. No measured case had a halogen, a precursor or a large ligand, or was on Mo or a silicide.", "Against 9 binding energies of H, O and small molecules on Ru, Rh and Ir, derived from measurements, the mean absolute error was 0.33 eV (29% of the mean size) in rev-vdW-DF2, 0.49 (43%) in r²SCAN+rVV10, 0.33 (29%) in optB88-vdW and 0.29 (25%) in RPBE. In rev-vdW-DF2, all of them were too strong. RPBE's error is mostly that of NH₃ and two alkanes, which it binds too weakly or not at all. In rev-vdW-DF2, 7 differences between them of over 0.2 eV (0.61 on average) were 25% off, and 100% had the right sign. So rev-vdW-DF2 missed our pass mark (0.2 eV and 25%, with differences under 50% off and 85% right in sign). Trends between faces are barely tested. No measured case had a halogen, a precursor or a large ligand, or was on Mo or a compound."], "this_network": {"fragments": 41, "steps": {"with a saddle": 51, "with no saddle on their lowest proposed path": 2, "with an estimated top": 7, "dropped, since a fragment of theirs falls apart by itself": 3}, "layers": 11}, "how_steps_are_given": "Each functional's list is the reaction energy and the barrier (electronic, in eV), and log10 of the rate constant per second at 200, 300 and 400 °C. All are for the bare face, and count from reactants that lie apart, so crowding changes them. A rate is the constant times each reactant's coverage, and a landing's is for one site at its dose's pressure. The bonds and the prefactor are rev-vdW-DF2's, and the prefactor goes with the electronic barrier at 300 °C. The lists of fastest steps rank only scissions, chosen transfers and desorption, and not additions or most other reverse steps, which may be faster.", "cycle": {"simulation": "rev-vdW-DF2's at 400 °C", "outcome": "self-limited growth, with solid C favoured", "its mean cycle's balance for each Ir atom, to two figures, without traces but with side reactions, which an endless supply of gas can make huge": "6.3 Al(C2H5)3(g) + 4.5 IrF6(g) → 0.026 IrAl3(s) + 0.85 IrAl(s) + 0.12 Ir(s) + 1.5 Al(C2H5)2F(g) + 0.83 IrF5(g) + 1.5 Al(C2H5)F2(g) + 2.7 IrF4(g) + 2.4 AlF3(g) + 7.2 C2H4(g) + 2.1 C2H6(g) + 5.1 C2H2(g) + 9.9 H2(g) + 0.53 HF(g)", "doubt": "For its gases to leave at 400 °C, the model's crowding has to weaken their binding: IrF4's by at least 2.4 eV and IrF5's by at least 3.2 eV. On a real face they may stay, or react in another way.", "route": "One closed route along that cycle's net flows, for one unit of IrAl. Others run beside it, so its net reaction needn't be the balance.", "net": {"reaction": "3 Al(C2H5)3(g) + IrF6(g) → IrAl(s) + 2 AlF3(g) + 9 C2H4(g) + 9/2 H2(g)", "electronic energy, and free energy at 200, 300 and 400 °C with each gas at 1 bar, in eV": {"rev-vdW-DF2": [-7.31, -15.79, -17.28, -18.76], "r²SCAN+rVV10": [-6.62, -15.09, -16.58, -18.07], "optB88-vdW": [-7.38, -15.85, -17.34, -18.83], "RPBE": [-7.88, -16.35, -17.84, -19.32]}, "agreement": "The functionals agree on the sign at 300 °C, where they differ by up to 1.26 eV, or 7% of its mean size.", "by_other_methods": {"about": "Enthalpy at 298 K, partly from measurement. The gases and the solid's free atoms are in each method, in Gaussians, with rev-vdW-DF2's vibrations. The atoms condense by their elements' measured enthalpies of sublimation (CRC Handbook, 2000), and a compound forms from its elements in rev-vdW-DF2. It has no spin–orbit coupling, whose lowering of a heavy atom would put deposition further downhill. No rate or simulation uses it. Against the tabulated enthalpies of 12 reductions of gaseous halides and oxides by H₂, the mean absolute error was 0.46 eV (20% of the mean size) in ωB97M-V, 0.55 (23%) in ωB97M(2) and 0.35 (15%) in CCSD(T). So ωB97M-V missed our pass mark (0.5 eV and 15%). On the 26 reactions by which the slabs' methods were checked, the mean absolute error was 0.72 eV (21% of the mean size) in ωB97M-V, 0.85 (25%) in ωB97M(2) and 0.32 (9.4%) in CCSD(T). On the 3 that burn ligands, the mean absolute error was 1.68 eV (2.7% of the mean size) in ωB97M-V, 1.68 (2.7%) in ωB97M(2) and 0.32 (2.1%) in CCSD(T) (on the 1 that gave a value). No scored case had Rh or Ir.", "enthalpy_at_25_°C_eV": {"CCSD(T)": -10.77, "ωB97M-V": -9.41, "ωB97M(2)": -9.02}}}, "doses": [{"dose": "IrF6", "sum": "2 IrAl(s) + IrF6(g) → 3 Ir(s) + 2 AlF3(g)", "steps": [{"step": "IrF6(g) → IrF6*", "rev-vdW-DF2": [-4.2, 0.0, 3.7, 3.6, 3.6], "r²SCAN+rVV10": [-4.55, 0.0, 3.7, 3.6, 3.6], "optB88-vdW": [-4.7, 0.0, 3.7, 3.6, 3.6], "RPBE": [-2.59, 0.0, 3.7, 3.6, 3.6]}, {"step": "IrF6* → IrF5* + F*, with no saddle by assumption", "note": "Many starts of IrF6* fell apart as they relaxed on the learned potential PET-MAD, so the simulation lets it split and rejoin with no saddle, beside any path that has one. DFT didn't test that.", "reaction_energy_eV": {"rev-vdW-DF2": -2.09, "r²SCAN+rVV10": -1.87, "optB88-vdW": -2.06, "RPBE": -2.32}}, {"step": "IrF5* → IrF4* + F*", "rev-vdW-DF2": [-1.2, 0.31, 9.8, 10.3, 10.7], "r²SCAN+rVV10": [-1.19, 0.33, 9.6, 10.2, 10.6], "optB88-vdW": [-1.3, 0.31, 9.8, 10.4, 10.8], "RPBE": [-1.15, 0.32, 9.7, 10.3, 10.7], "bonds_at_the_saddle": "Ir–F 2.44 Å", "log10_prefactor": 13.1}, {"step": "IrF4* → IrF3* + F*", "note": "In DFT further bonds parted beyond its top.", "rev-vdW-DF2": [-0.25, 0.71, 6.6, 7.9, 8.9], "r²SCAN+rVV10": [-0.14, 0.7, 6.7, 8.0, 9.0], "optB88-vdW": [-0.13, 0.67, 7.1, 8.3, 9.2], "RPBE": [-0.53, 0.59, 7.9, 9.0, 9.8], "bonds_at_the_saddle": "Ir–F 3.17 Å", "log10_prefactor": 14.2}, {"step": "IrF3* → IrF2* + F*", "note": "In DFT further bonds parted beyond its top.", "rev-vdW-DF2": [-0.07, 0.59, 7.7, 8.8, 9.5], "r²SCAN+rVV10": [0.09, 0.66, 7.0, 8.2, 9.0], "optB88-vdW": [-0.2, 0.51, 8.5, 9.5, 10.1], "RPBE": [-0.04, 0.46, 9.0, 9.9, 10.5], "bonds_at_the_saddle": "Ir–F 2.35 Å", "log10_prefactor": 14.0}, {"step": "IrF2* → IrF* + F*", "rev-vdW-DF2": [-0.47, 0.52, 7.8, 8.8, 9.4], "r²SCAN+rVV10": [-0.38, 0.64, 6.5, 7.7, 8.5], "optB88-vdW": [-0.5, 0.43, 8.8, 9.5, 10.1], "RPBE": [-0.63, 0.48, 8.2, 9.1, 9.7], "bonds_at_the_saddle": "Ir–F 2.31 Å", "log10_prefactor": 13.3}, {"step": "IrF* → Ir* + F*", "rev-vdW-DF2": [0.19, 1.7, 3.6, 4.9], "r²SCAN+rVV10": [0.35, 1.05, 1.5, 3.4, 4.8], "optB88-vdW": [0.06, 1.0, 2.0, 3.9, 5.2], "RPBE": [0.25, 0.4, 2.5, 4.0], "bonds_at_the_saddle": "Ir–F 2.53 Å", "log10_prefactor": 12.7}, {"step": "Ir* → Ir(s)", "reaction_energy_eV": {"rev-vdW-DF2": -1.71, "r²SCAN+rVV10": -1.82, "optB88-vdW": -1.55, "RPBE": -1.53}}, {"step": "IrAl(s) → Ir(s) + Al*", "times": "2", "reaction_energy_eV": {"rev-vdW-DF2": 0.97, "r²SCAN+rVV10": 1.13, "optB88-vdW": 0.99, "RPBE": 1.17}}, {"step": "Al* + F* → AlF*", "times": "2", "rev-vdW-DF2": [-1.61, 0.15, 10.8, 11.1, 11.3], "r²SCAN+rVV10": [-1.82, 0.08, 11.5, 11.7, 11.7], "optB88-vdW": [-1.53, 0.2, 10.2, 10.6, 10.8], "RPBE": [-1.74, 0.33, 8.9, 9.5, 9.9], "bonds_at_the_saddle": "Al–F 3.09 Å", "log10_prefactor": 12.4}, {"step": "AlF* + F* → AlF2*", "times": "2", "rev-vdW-DF2": [-0.85, 0.15, 10.9, 11.2, 11.4], "r²SCAN+rVV10": [-0.94, 0.2, 10.4, 10.7, 11.0], "optB88-vdW": [-0.83, 0.14, 11.0, 11.3, 11.4], "RPBE": [-0.74, 0.19, 10.5, 10.8, 11.1], "bonds_at_the_saddle": "Al–F 2.46 Å", "log10_prefactor": 12.5}, {"step": "AlF2* + F* → AlF3*", "times": "2", "rev-vdW-DF2": [-0.69, 0.09, 11.4, 11.5, 11.7], "r²SCAN+rVV10": [-0.79, 0.08, 11.5, 11.6, 11.7], "optB88-vdW": [-0.69, 0.09, 11.4, 11.6, 11.7], "RPBE": [-0.6, 0.13, 11.0, 11.2, 11.4], "bonds_at_the_saddle": "Al–F 2.98 Å", "log10_prefactor": 12.3}, {"step": "AlF3* → AlF3(g)", "times": "2", "rev-vdW-DF2": [2.2, 2.2, -5.6, -1.7, 1.0], "r²SCAN+rVV10": [2.48, 2.48, -8.6, -4.2, -1.1], "optB88-vdW": [2.29, 2.29, -6.6, -2.5, 0.3], "RPBE": [1.54, 1.54, 1.5, 4.1, 6.0], "log10_prefactor": 17.6}]}, {"dose": "Al(C2H5)3", "sum": "3 Ir(s) + 3 Al(C2H5)3(g) → 3 IrAl(s) + 9 C2H4(g) + 9/2 H2(g)", "steps": [{"step": "Al(C2H5)3(g) → Al(C2H5)3*", "times": "3", "rev-vdW-DF2": [-2.06, 0.0, 4.9, 4.8, 4.8], "r²SCAN+rVV10": [-2.34, 0.0, 4.9, 4.8, 4.8], "optB88-vdW": [-2.05, 0.0, 4.9, 4.8, 4.8], "RPBE": [-0.58, 0.0, 4.5, 3.6, 3.0]}, {"step": "Al(C2H5)3* → Al(C2H5)2* + C2H5*, with no saddle by assumption", "times": "3", "note": "Many starts of Al(C2H5)3* fell apart as they relaxed on the learned potential PET-MAD, so the simulation lets it split and rejoin with no saddle, beside any path that has one. DFT didn't test that.", "reaction_energy_eV": {"rev-vdW-DF2": -0.47, "r²SCAN+rVV10": -0.59, "optB88-vdW": -0.36, "RPBE": -0.49}}, {"step": "Al(C2H5)2* → Al(C2H5)* + C2H5*", "times": "3", "rev-vdW-DF2": [-0.37, 0.36, 9.4, 10.0, 10.5], "r²SCAN+rVV10": [-0.32, 0.45, 8.4, 9.2, 9.8], "optB88-vdW": [-0.38, 0.34, 9.5, 10.2, 10.6], "RPBE": [-0.53, 0.3, 10.0, 10.5, 10.9], "bonds_at_the_saddle": "Al–C 2.81 Å", "log10_prefactor": 13.1}, {"step": "Al(C2H5)* → Al* + C2H5*", "times": "3", "rev-vdW-DF2": [0.7, 1.51, -3.5, -0.8, 1.2], "r²SCAN+rVV10": [0.79, 1.75, -6.0, -2.8, -0.6], "optB88-vdW": [0.75, 1.55, -3.9, -1.1, 0.9], "RPBE": [1.09, 1.94, -8.0, -4.5, -2.0], "bonds_at_the_saddle": "Al–C 2.69 Å", "log10_prefactor": 12.6}, {"step": "C2H5* → C2H4* + H*", "times": "9", "rev-vdW-DF2": [-0.64, 0.55, 7.5, 8.3, 8.9], "r²SCAN+rVV10": [-0.8, 0.49, 8.2, 8.9, 9.4], "optB88-vdW": [-0.52, 0.68, 6.1, 7.2, 7.9], "RPBE": [-0.49, 0.7, 6.0, 7.0, 7.8], "bonds_at_the_saddle": "C–H 1.55 Å", "log10_prefactor": 13.2}, {"step": "C2H4* → C2H4(g)", "times": "9", "rev-vdW-DF2": [1.34, 1.34, 3.1, 5.4, 7.0], "r²SCAN+rVV10": [1.57, 1.57, 0.6, 3.3, 5.2], "optB88-vdW": [1.24, 1.24, 4.1, 6.3, 7.7], "RPBE": [0.69, 0.69, 10.0, 11.1, 11.9], "log10_prefactor": 17.2}, {"step": "Ir(s) + Al* → IrAl(s)", "times": "3", "reaction_energy_eV": {"rev-vdW-DF2": -0.97, "r²SCAN+rVV10": -1.13, "optB88-vdW": -0.99, "RPBE": -1.17}}, {"step": "2 H* → H2*, with no saddle by assumption", "times": "9/2", "note": "Many starts of H2* fell apart as they relaxed on the learned potential PET-MAD, so the simulation lets it split and rejoin with no saddle, beside any path that has one. DFT didn't test that.", "reaction_energy_eV": {"rev-vdW-DF2": 1.2, "r²SCAN+rVV10": 1.43, "optB88-vdW": 1.09, "RPBE": 1.04}}, {"step": "H2* → H2(g)", "times": "9/2", "rev-vdW-DF2": [0.04, 0.04, 11.7, 11.6, 11.5], "r²SCAN+rVV10": [0.04, 0.04, 11.7, 11.6, 11.5], "optB88-vdW": [0.06, 0.06, 11.5, 11.5, 11.4], "RPBE": [-0.01, 0.0, 12.2, 12.0, 11.9], "log10_prefactor": 11.9}]}]}, "competing_reactions": {"fastest_steps_of_each_reactant_and_ligand": {"IrF6*": [{"step": "IrF6* + Al(C2H5)2* → Al(C2H5)2F* + IrF5*", "rev-vdW-DF2": [-3.04, 0.23, 12.7, 13.0, 13.1], "r²SCAN+rVV10": [-2.92, 0.36, 11.3, 11.9, 12.2], "optB88-vdW": [-3.01, 0.26, 12.4, 12.7, 13.0], "RPBE": [-3.11, 0.0, 13.0, 13.1, 13.1], "bonds_at_the_saddle": "Ir–F 2.65 Å, Al–F 4.24 Å", "log10_prefactor": 15.0}, {"step": "IrF6* → IrF5* + F*", "rev-vdW-DF2": [-2.09, 0.02, 12.5, 12.6, 12.6], "r²SCAN+rVV10": [-1.87, 0.04, 12.3, 12.4, 12.5], "optB88-vdW": [-2.06, 0.03, 12.5, 12.5, 12.6], "RPBE": [-2.32, 0.0, 12.8, 12.8, 12.8], "bonds_at_the_saddle": "Ir–F 2.45 Å", "log10_prefactor": 12.8}, {"step": "Al(C2H5)3* + IrF6* → Al(C2H5)3F* + IrF5*", "note": "Its top isn't a converged saddle, but is held where a learned potential's was.", "rev-vdW-DF2": [-2.72, 0.76, 3.9, 5.2, 6.2], "r²SCAN+rVV10": [-2.8, 0.66, 4.9, 6.1, 6.9], "optB88-vdW": [-2.55, 0.96, 1.8, 3.5, 4.7], "RPBE": [-2.5, 0.66, 4.9, 6.1, 6.9], "log10_prefactor": 11.9}, {"step": "IrF6* → IrF6(g)", "rev-vdW-DF2": [4.2, 4.2, -27.2, -19.6, -14.2], "r²SCAN+rVV10": [4.55, 4.55, -31.0, -22.7, -16.9], "optB88-vdW": [4.7, 4.7, -32.6, -24.0, -18.0], "RPBE": [2.59, 2.59, -10.1, -5.4, -2.2], "log10_prefactor": 17.3}], "Al(C2H5)3*": [{"step": "Al(C2H5)3* → Al(C2H5)2* + C2H5*", "note": "Its lowest proposed path had no saddle. Any further barrier is the height of a pose on that path over the lowest one.", "rev-vdW-DF2": [-0.47, 0.0, 12.5, 12.5, 12.5], "r²SCAN+rVV10": [-0.59, 0.0, 12.3, 12.3, 12.3], "optB88-vdW": [-0.36, 0.0, 12.8, 12.7, 12.6], "RPBE": [-0.49, 0.0, 12.8, 12.7, 12.6], "log10_prefactor": 12.5}, {"step": "Al(C2H5)3* + IrF6* → Al(C2H5)3F* + IrF5*", "values": "as above"}, {"step": "Al(C2H5)3* → Al(C2H5)3(g)", "rev-vdW-DF2": [2.06, 2.06, -2.4, 1.3, 3.8], "r²SCAN+rVV10": [2.34, 2.34, -5.4, -1.2, 1.7], "optB88-vdW": [2.05, 2.05, -2.2, 1.4, 3.9], "RPBE": [0.58, 0.58, 13.0, 13.1, 13.1], "log10_prefactor": 19.4}], "C2H5*": [{"step": "C2H5* → CH3CH* + H*", "rev-vdW-DF2": [-0.12, 0.46, 9.0, 9.6, 10.1], "r²SCAN+rVV10": [-0.23, 0.4, 9.7, 10.2, 10.6], "optB88-vdW": [0.0, 0.59, 7.7, 8.5, 9.2], "RPBE": [0.0, 0.54, 8.1, 8.9, 9.5], "bonds_at_the_saddle": "C–H 1.56 Å", "log10_prefactor": 13.7}, {"step": "C2H5* → C2H4* + H*", "values": "as above"}, {"step": "C2H5* → CH2* + CH3*", "rev-vdW-DF2": [0.37, 1.54, -3.4, -0.6, 1.3], "r²SCAN+rVV10": [0.29, 1.51, -3.0, -0.3, 1.6], "optB88-vdW": [0.46, 1.66, -4.6, -1.6, 0.5], "RPBE": [0.48, 1.7, -5.1, -2.0, 0.1], "bonds_at_the_saddle": "C–C 1.93 Å", "log10_prefactor": 13.0}]}, "the_precursor_alone": {"about": "One dose and purge of the precursor on the clean face at 400 °C, in rev-vdW-DF2's simulation.", "gases_given_off_less_taken_up_per_nm2": {"IrF6(g)": -6.7, "IrF4(g)": 2.1, "AlF3(g)": 0.56, "IrF5(g)": 0.55}, "left_on_each_nm2": {"F*": 13, "AlF3*": 4.7, "Ir*": 0.067}, "doubt": "For its gases to leave at 400 °C, the model's crowding has to weaken their binding: IrF4's by at least 2.4 eV and IrF5's by at least 3.2 eV. On a real face they may stay, or react in another way.", "one_of_its_routes": "IrF6(g) → IrF4(g) + 2 F*", "steps": [{"step": "IrF6(g) → IrF6*", "values": "as above"}, {"step": "IrF6* → IrF5* + F*, with no saddle by assumption", "values": "as above"}, {"step": "IrF5* → IrF4* + F*", "values": "as above"}, {"step": "IrF4* → IrF4(g)", "rev-vdW-DF2": [5.01, 5.01, -34.3, -25.1, -18.7], "r²SCAN+rVV10": [5.12, 5.12, -35.4, -26.1, -19.5], "optB88-vdW": [5.32, 5.32, -37.5, -27.8, -21.0], "RPBE": [3.6, 3.6, -19.3, -12.7, -8.2], "log10_prefactor": 19.0}]}, "by_thermodynamics": {"about": "Each reactant's most favourable overall reaction by itself or with the film, whatever its rate, among the calculated solids and this network's gases, by rev-vdW-DF2's free energy at 300 °C.", "IrF6": {"reaction": "2 IrAl(s) + IrF6(g) → 2 AlF3(s) + 3 Ir(s)", "electronic energy, and free energy at 200, 300 and 400 °C with each gas at 1 bar, in eV": {"rev-vdW-DF2": [-15.41, -14.24, -14.01, -13.79], "r²SCAN+rVV10": [-16.25, -15.07, -14.84, -14.62], "optB88-vdW": [-16.02, -14.84, -14.62, -14.39], "RPBE": [-13.09, -11.91, -11.68, -11.46]}, "agreement": "The functionals agree on the sign at 300 °C, where they differ by up to 3.16 eV, or 23% of its mean size."}, "Al(C2H5)3": {"reaction": "1/2 IrAl(s) + Al(C2H5)3(g) → 1/2 IrAl3(s) + 9/4 C(s) + 15/4 CH4(g)", "electronic energy, and free energy at 200, 300 and 400 °C with each gas at 1 bar, in eV": {"rev-vdW-DF2": [-2.57, -4.08, -4.36, -4.63], "r²SCAN+rVV10": [-2.7, -4.21, -4.49, -4.76], "optB88-vdW": [-2.45, -3.96, -4.24, -4.51], "RPBE": [-2.46, -3.97, -4.25, -4.52]}, "agreement": "The functionals agree on the sign at 300 °C, where they differ by up to 0.25 eV, or 6% of its mean size."}}, "decomposition_in_the_gas": {"method": "Single points in Gaussian bases in our DFT code, on PBE0-D3(BJ) structures, for the single steps that a search with the learned potential OrbMol-v2 found likeliest. Saddles have transition-state theory's rates, and bonds that break without one a ceiling, from rejoining at every collision. The rates are for 10 Pa of the vapour in 100 Pa of N2, and are forward ones alone, so less is lost where the products rejoin. Surfaces, chains and routes of several steps aren't counted, and can be far faster. Against 5 measured rates of silanes' and aluminium alkyls' eliminations at high pressure, the rates were off by a mean factor of 18.1 in ωB97M-V, 19.8 in PBE0-D3(BJ) and 86.0 in r²SCAN-D4. As free-energy barriers, in ωB97M-V, 8 differences between them of over 0.2 eV (0.68 on average) were 29% off, and 100% had the right sign. So ωB97M-V missed our pass mark (tenfold, with differences under 50% off and 85% right in sign). No transition metal's rate was checked, nor the slowing at low pressure. These rates aren't in the simulation.", "IrF6": {"fastest_at_400_°C": "IrF6 → IrF5 + F", "log10 of a ceiling on the calculated channels' forward rate per second at 200, 300 and 400 °C": {"ωB97M-V": [-12.5, -7.4, -4.0], "PBE0-D3(BJ)": [-14.9, -9.2, -5.4], "r²SCAN-D4": [-21.1, -14.2, -9.4], "ωB97M(2)": [-13.8, -8.3, -4.7], "CCSD(T)": [-13.4, -8.0, -4.5]}}, "Al(C2H5)3": {"fastest_at_400_°C": "Al(C2H5)3 → AlH(C2H5)2 + C2H4", "log10 of the calculated channels' forward rate per second at 200, 300 and 400 °C": {"ωB97M-V": [-1.5, 1.0, 2.8], "PBE0-D3(BJ)": [-0.8, 1.6, 3.3], "r²SCAN-D4": [0.5, 2.6, 4.2], "ωB97M(2)": [-2.0, 0.6, 2.4], "CCSD(T)": [-1.8, 0.8, 2.6]}}}}, "simulated_growth": {"about": "Simulated every 25 °C. Growth is the metal's atoms a nm² in the last cycle, and counts from 0.15. It's unlimited, as in chemical vapour deposition, if it's over 30 or if a dose of the precursor by itself still deposits over a quarter as much after 200 to 1,900 s of it, on the shared steps, which lack any traps or routes that this cycle's add. That deposit may then still be changing, by tenfold or more. What one reactant deposits otherwise is named at about that share, and etching is a net loss of the metal. Such rates assume an endless supply of gas. Self-limited growth needn't be saturated, since the cycle may clear the residues that stop a reactant by itself. A window is where growth is self-limited, the metal's share of the deposit is within 9 at.% of the film's, the precursor doesn't go on depositing with its residues, and no foreign solid is named. One is named only if it's favoured at the end of every dose (in unlimited growth, of the precursor's), among the elements and the incomplete set of compounds, nearly all binary, that were calculated. The face also has to hold over one atom a nm² of each of its foreign elements, even if only in whole ligands, so a solid may be favoured within a window too. Of several, the one that gains most for each of its atoms is named, though another may be more stable. Where the cycles swing, and no solid passes that test in all of them, one that passes it in over half of them is named. Wherever growth passed those tests as self-limited, up to five cycles were also run with the precursor's dose 100 times as long, and likewise with that of any co-reactant with Al or Zn. The precursor's part of a deposit is its metal, and that co-reactant's is all the rest. Unless that part was then under 4.5 atoms a nm², or under 7.5 times the usual growth, whole runs followed with the dose 10 and 100 times as long, and one that swings gives its mean. A rise from one length to the next is steep if each usual dose's length adds over 0.15 atoms a nm², and over a quarter of the usual growth. Growth doesn't count as self-limited where that part passes 45 atoms a nm² (80 for the precursor on a metal, with a co-reactant of Si or B, or with one of Al or Zn where the precursor alone deposits under 0.15) with or after a steep rise, even if it then levels off. Where the hundredfold dose gave under 45, but over 13.5 and over 22.5 times the usual growth, a dose 1,000 times as long was run too, which counts only if its own rise is steep. All those runs start from the clean face, which a longer dose can poison sooner, so a rise can be missed. The amounts are given up to 400 °C, and not for the further runs. All four functionals put every checked deposition from a halide, a carbonyl or RuO4 too far uphill, by about half of its enthalpy's mean size, so a lack of growth, or etching, may be false even where they agree.", "doubt": "AlF3 leaves as fast as its vapour pressure in the model allows at 375 to 475 °C in rev-vdW-DF2; 500 to 650 °C in r²SCAN+rVV10; 400 to 450 °C in optB88-vdW; 150 °C in RPBE. That rate is an upper bound, and the pressure can be several powers of ten off, so any etching, onset or end of growth there is unsure. Growth counts as self-limited at 650 °C in r²SCAN+rVV10, but may not be saturated, since at up to 100 K less the deposit rises steeply with a longer dose. At 400 °C in optB88-vdW, where no growth is given, Ir starts to deposit within 200 more cycles, though perhaps not as the pure film. A functional was run so long at one temperature at most, so growth may start late at others too. At 375 to 400 °C in rev-vdW-DF2 the cycles don't settle, but swing, and their mean is given. Such swings need the model's uniform layer, and may not be real. In rev-vdW-DF2 at 375 °C a dose converts or removes nearly all of the main solid in the one layer within reach, so with a deeper reach it might go on. Near or below the simulated amounts of F*, DFT's layers rebuild the face or react, so their saturation is unsure, and a real face may go on reacting.", "rev-vdW-DF2": {"outcomes": {"50 to 250 °C": "no growth of IrAl, with solid AlF3 favoured", "275 °C": "no growth of IrAl, with solid AlF3 favoured; the co-reactant by itself, from the clean face, goes on depositing its own metal", "300 to 350 °C": "no growth of IrAl, with solid AlF3 favoured", "375 °C": "no growth of IrAl, with solid C favoured; a dose converts or removes nearly all of the main solid within reach, so the amounts may depend on that assumed depth", "400 to 425 °C": "self-limited growth, with solid C favoured", "450 to 650 °C": "self-limited growth, with solid C favoured; a dose converts or removes nearly all of the main solid within reach, so the amounts may depend on that assumed depth"}, "°C": [100, 150, 200, 250, 300, 350, 400], "Ir in a cycle": [0, 0, 0, 0, 0, 0, 0.69], "Al in a cycle": [0, 0, 0, 0, 0, -0.042, 0.66], "Ir from the precursor alone": [0, 0, 0, 0, 0, 0, 0], "atoms from Al(C2H5)3 alone, in one dose after a long exposure of the clean face": [0, 0, 0, 0.059, 0, 0, 0], "where_the_film_loses_almost_only_Al,_which_can't_last": "325 to 350 °C", "where_the_layer_swings_from_cycle_to_cycle_so_that_the_last_ones'_mean_is_given": "375 to 400 °C", "at_375_°C_where_the_cycles_give_no_growth": {"left_on_each_nm2": {"C2*": 5.9, "F*": 4.9, "AlF3*": 4.7, "Al*": 0.22}}}, "r²SCAN+rVV10": {"outcomes": {"50 to 300 °C": "no growth of IrAl, with solid AlF3 favoured", "325 to 425 °C": "no growth of IrAl, with solid AlF3 favoured; the co-reactant by itself, from the clean face, goes on depositing its own metal", "450 to 475 °C": "no growth of IrAl, with solid AlF3 favoured", "500 °C": "no growth of IrAl, with solid C favoured", "525 °C": "self-limited growth, with solid C favoured; a dose converts or removes nearly all of the main solid within reach, so the amounts may depend on that assumed depth", "550 °C": "self-limited growth, with solid C favoured", "575 °C": "self-limited growth, off the film's composition, with solid C favoured", "600 to 625 °C": "growth, off the film's composition, with solid C favoured; a dose converts or removes nearly all of the main solid within reach, so the amounts may depend on that assumed depth; the deposit rises steeply with a longer dose of Al(C2H5)3, to several layers", "650 °C": "self-limited growth, off the film's composition, with solid C favoured; a dose converts or removes nearly all of the main solid within reach, so the amounts may depend on that assumed depth"}, "°C": [100, 150, 200, 250, 300, 350, 400], "Ir in a cycle": [0, 0, 0, 0, 0, 0, 0], "Al in a cycle": [0, 0, 0, 0, 0, 0, 0], "Ir from the precursor alone": [0, 0, 0, 0, 0, 0, 0], "atoms from Al(C2H5)3 alone, in one dose after a long exposure of the clean face": [0, 0, 0, 0, 0.068, 0.83, 5.2], "still_changing_in_the_last_cycle": "475 °C", "where_the_film_loses_almost_only_Al,_which_can't_last": "450 and 500 °C", "where_the_layer_swings_from_cycle_to_cycle_so_that_the_last_ones'_mean_is_given": "525 to 550 °C", "at_400_°C_where_the_cycles_give_no_growth": {"left_on_each_nm2": {"F*": 14, "AlF3*": 4.9, "Ir*": 0.07}}}, "optB88-vdW": {"outcomes": {"50 °C": "no growth of IrAl, with solid AlF3 favoured", "75 to 100 °C": "no growth of IrAl", "125 to 375 °C": "no growth of IrAl, with solid AlF3 favoured", "400 °C": "no growth of IrAl, with solid C favoured", "425 to 650 °C": "self-limited growth, off the film's composition, with solid C favoured"}, "°C": [100, 150, 200, 250, 300, 350, 400], "Ir in a cycle": [0, 0, 0, 0, 0, 0, 0], "Al in a cycle": [0, 0, 0, 0, 0, -0.012, -0.091], "Ir from the precursor alone": [0, 0, 0, 0, 0, 0, 0], "still_changing_in_the_last_cycle": "400 °C", "where_the_film_loses_almost_only_Al,_which_can't_last": "75 and 350 to 375 °C", "at_400_°C_where_the_cycles_give_no_growth": {"left_on_each_nm2": {"C2*": 7.9, "AlF3*": 4.8, "F*": 2.8, "Ir*": 0.096}, "Ir in a cycle, as the mean of the last 20 of 200 more": 1.6}}, "RPBE": {"outcomes": {"50 °C": "no growth of IrAl, with solid AlF3 favoured", "75 °C": "no growth of IrAl", "100 °C": "no growth of IrAl, with solid C favoured", "125 °C": "no growth of IrAl, with solid AlF3 favoured", "150 to 650 °C": "no growth of IrAl, with solid C favoured"}, "°C": [100, 150, 200, 250, 300, 350, 400], "Ir in a cycle": [0, 0, 0, 0, 0, 0.0092, 0.02], "Al in a cycle": [0, 0, 0, 0, 0, 0, 0], "Ir from the precursor alone": [0, 0, 0, 0, 0, 0, 0], "still_changing_in_the_last_cycle": "100 °C", "where_the_film_loses_almost_only_Al,_which_can't_last": "125 °C", "where_the_layer_swings_from_cycle_to_cycle_so_that_the_last_ones'_mean_is_given": "150 °C", "at_400_°C_where_the_cycles_give_no_growth": {"left_on_each_nm2": {"C2*": 5.1, "F*": 4.4, "Ir*": 0.22}, "most_limiting_step": "IrF* → Ir* + F*, in the dose and purge of IrF6. Made ten times faster both ways, it raises the growth a few cycles later from 0.02 to 0.048, the most of 26 tried that pile up no residue. Over the last 20 of 200 more cycles the mean growth is 0.044 with that haste, and 0.019 without. It makes a bare adatom, which real growth may not need."}}, "rev-vdW-DF2, if every adsorbate crowds every other": {"50 to 350 °C": "no growth of IrAl, with solid AlF3 favoured", "375 to 400 °C": "no growth of IrAl, with solid C favoured", "425 to 500 °C": "no growth of IrAl, with solid AlF3 favoured", "525 to 550 °C": "no growth of IrAl", "575 to 650 °C": "no growth of IrAl, with solid C favoured"}, "rev-vdW-DF2, if a metal atom can join or leave the film with one halogen, as at a kink": {"50 to 250 °C": "no growth of IrAl, with solid AlF3 favoured", "275 °C": "no growth of IrAl, with solid AlF3 favoured; the co-reactant by itself, from the clean face, goes on depositing its own metal", "300 to 350 °C": "no growth of IrAl, with solid AlF3 favoured", "375 °C": "no growth of IrAl, with solid C favoured; a dose converts or removes nearly all of the main solid within reach, so the amounts may depend on that assumed depth", "400 °C": "self-limited growth, with solid C favoured; a dose converts or removes nearly all of the main solid within reach, so the amounts may depend on that assumed depth", "425 °C": "self-limited growth, with solid C favoured", "450 to 650 °C": "self-limited growth, with solid C favoured; a dose converts or removes nearly all of the main solid within reach, so the amounts may depend on that assumed depth"}}, "one_simulated_cycle": {"about": "The mean of the last 35 of the 100 cycles, which swing, of rev-vdW-DF2's simulation at 400 °C, on each nm². Only the largest amounts are given.", "doses": [{"dose": "IrF6", "gases_given_off_less_taken_up": {"IrF6(g)": -3.1, "IrF4(g)": 1.8, "IrF5(g)": 0.57, "AlF3(g)": 0.56, "Al(C2H5)F2(g)": 0.34, "Al(C2H5)2F(g)": 0.12, "HF(g)": 0.057}, "left_after_its_purge": {"C2*": 5.9, "AlF3*": 4.8, "F*": 4.5, "Ir*": 0.066}, "change_in_solids": {"Ir(s)": 1.1, "IrAl(s)": -0.38}}, {"dose": "Al(C2H5)3", "gases_given_off_less_taken_up": {"H2(g)": 6.8, "C2H4(g)": 4.9, "Al(C2H5)3(g)": -4.3, "C2H2(g)": 3.5, "C2H6(g)": 1.4, "AlF3(g)": 1.1, "Al(C2H5)2F(g)": 0.9}, "left_after_its_purge": {"C2*": 5.9, "AlF3*": 4.1, "F*": 0.83, "Al(C2H5)*": 0.68, "Al*": 0.59, "Ir*": 0.057}, "change_in_solids": {"Ir(s)": -1.0, "IrAl(s)": 0.96, "IrAl3(s)": 0.036}}]}, "simulated_window_up_to_400_°C": {"rev-vdW-DF2": "none", "r²SCAN+rVV10": "none", "optB88-vdW": "none", "RPBE": "none", "agreement": "No functional has one.", "rev-vdW-DF2, if every adsorbate crowds every other": "none", "rev-vdW-DF2, if a metal atom can join or leave the film with one halogen, as at a kink": "none", "self-limited growth, without the window's other conditions": {"rev-vdW-DF2": "400 °C", "r²SCAN+rVV10": "none", "optB88-vdW": "none", "RPBE": "none"}}}